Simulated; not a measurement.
{"formula": "Rb2TiCl4F2", "space_group": "C2/m", "property": "refractive index and optical absorption", "method": {"name": "r²SCAN+rVV10 by independent particles, moved to HSE06's gap, without excitons, local fields, phonons or spin–orbit coupling", "program": "dft", "known_error": "In our tests on 54 crystals with direct gaps over 1.2 eV, it missed the refractive index measured below the gap by 3% on average, while Abbe numbers were about a quarter too high, and absorption near the edge was often only half the measured."}, "notes": ["The onsets share the error of HSE06's gap. We have no test on such crystals, and in our tests on other compounds of early transition metals HSE06 was usually wider than the measured gap, mostly an edge of absorption, by 0.4 to 1.0 eV.", "The remaining notes are on the crystal's structure and ground state.", "The gap of a halide in r²SCAN+rVV10 is typically 25 to 35% too narrow, by our tests."], "structure": {"cell": {"a": 9.174, "b": 9.836, "c": 6.676, "beta": 132.98}, "sites": [["Rb", "4g", 0, 0.2153, 0], ["Ti", "2c", 0, 0, 0.5], ["Cl", "4h", 0, 0.2413, 0.5], ["Cl", "4i", 0.2847, 0, 0.9747], ["F", "4i", 0.1535, 0, 0.4156]], "relaxed_in": "r²SCAN+rVV10", "starting_structure": "a calculated one, made by putting other elements into a structure from the Materials Project or the Crystallography Open Database and relaxing it with the learned potential PET-OMat"}, "values": {"refractive_index_at_long_wavelengths": 1.74, "electronic_permittivity": 3.03, "refractive_index_at_589_nm": 1.79, "refractive_index_at_589_nm_by_polarisation": {"at 9° from a": 1.67, "along b": 1.84, "nearly perpendicular to the ab plane": 1.85}, "birefringence_at_long_wavelengths": 0.142, "birefringence_at_589_nm": 0.182, "abbe_number": 19, "onset_of_direct_absorption_at_1_per_μm_eV": 3.82, "onset_above_band_gap_eV": 0.33, "onset_of_direct_absorption_at_10_per_μm_eV": 3.95, "direct_absorption_at_589_nm_per_μm": 0, "efficiency_of_an_ideal_solar_cell_0.5_μm_thick_by_direct_absorption_percent": 0.4}, "ground_state": {"method": "r²SCAN+rVV10", "program": "dft", "energy_above_hull_meV_per_atom": 19, "magnetic_order": "none"}, "notes_on_the_results": {"notes": ["Every transition is moved up by 1.05 eV, which makes the least direct gap 3.54 eV, as in HSE06. The band gap in HSE06 is 3.50 eV, and without phonons nothing is absorbed between the two.", "The transition across r²SCAN+rVV10's least direct gap, at Γ, is forbidden or nearly so: its Kane energy 2|p|²/m is under 0.01 eV. The first transition at that point whose mean Kane energy is 1 eV or more lies 0.41 eV higher.", "Some polarisation reaches 1 per μm at 3.71 eV, and at 4.56 eV all of them do, a spread of 0.85 eV. The first polarisation lies nearly perpendicular to the ab plane and the last at 11° from a, 88° apart.", "Up to 11 eV, the mean ε₂, smoothed by 0.1 eV, has 7 peaks, of which the lowest in energy and the most prominent are 2.7 at 4.1 eV, 2.7 at 6.0 eV, 3.1 at 7.4 eV and 3.0 at 9.9 eV."]}, "run_times": {"this_property": ["HSE06 single point with band energies (9 atoms, 48 k-points, bands at 3 k-points): 13 s on 16 vCPUs (Intel Xeon).", "r²SCAN+rVV10 single point with independent-particle optics (9 atoms, 75 k-points, 82 bands, k·p interpolation between the k-points): 51 s on 4 vCPUs (Intel Xeon).", "r²SCAN+rVV10 single point with independent-particle optics (9 atoms, 75 k-points, 1 k-point for the optics, 22 empty bands): 28 s on 4 vCPUs (Intel Xeon).", "Together these used 8.7 vCPU-minutes."]}}